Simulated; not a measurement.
{"formula": "ScAsO4", "space_group": "I4_1/amd", "property": "point defect", "of": {"defect": "Cl on O's site"}, "method": {"name": "r²SCAN supercell at one k-point, searched from several starting structures in PBEsol, corrected for its size, and set against HSE06's band edges", "program": "VASP 6.6.1, with our DFT code for the band edges and the permittivity, and pydefect 0.10.1 for the correction", "known_error": "Twenty donors' levels were 0.15 eV from measured ones on average, but the seven deeper than 0.1 eV were 0.4 off and the worst 1.4; formation energies were 0.5 eV off for Schottky and Frenkel pairs, nearly all in halides, and a like calculation of neutral oxygen vacancies was 0.8 eV off."}, "notes": ["Charges from +1 to −1 were calculated, in a supercell of 72 atoms whose images lie 9.5 Å apart. There, at one mean-value k-point, away from Γ, VASP relaxed twelve defect structures with PBEsol, and then, with r²SCAN, the best at each charge that the defect held. A relaxation stops, often at its first step in the second functional, once it is predicted to gain under 4 meV more in the first or 8 meV in the second, and that gain is counted. One that runs out of steps may have up to 50 meV left. The size correction (after Kumagai and Oba) uses a static permittivity of 11.9 to 14.4 by axis.", "The remaining notes are on the crystal's structure and ground state.", "The gap in r²SCAN is typically 20 to 30% too narrow, by our tests."], "caution": "Some of these results are doubtful; see the notes after them.", "values": {"host_band_gap_eV": 6.0, "stable_charges": [1, -1], "transition_levels": [{"charges": "+1/-1", "above_valence_band_eV": 3.43, "below_conduction_band_eV": 2.58}], "formation_energy_with_fermi_level_at_valence_band_top_eV": {"+1": -0.3, "0": 3.44, "-1": 6.55}, "formation_energy_with_fermi_level_in_mid_gap_eV": 2.7, "growth_for_these_energies": {"favours_the_defect": "most", "chemical_potentials_from_elements_at_0_K_eV": {"Cl": -1.2, "O": -2.02}, "in_equilibrium_with": ["Cl₂ gas at 1000 K and 1 bar", "solid Sc₂O₃ from the Materials Project", "solid Sc₃As₅O₁₂ (structure by analogy)"]}, "capture_of_a_carrier": {"charge_before": -1, "captures": "hole", "zero_phonon_line_eV": 3.12, "relaxation_energy_eV": 1.23, "mean_phonon_energy_meV": 60, "huang_rhys_factor": 20.6, "classical_barrier_to_nonradiative_capture_eV": 0.72, "emission_peak_if_radiative_eV": 1.89, "emission_width_at_300_K_eV": 0.71}}, "structure": {"origin_choice": 2, "cell": {"a": 6.725, "c": 6.119}, "sites": [["Sc", "4a", 0, 0.75, 0.125], ["As", "4b", 0, 0.25, 0.375], ["O", "16h", 0, 0.0631, 0.1918]], "relaxed_in": "r²SCAN", "starting_structure": "a calculated one from the Materials Project"}, "ground_state": {"method": "r²SCAN", "program": "our DFT code", "energy_above_hull_meV_per_atom": 0, "magnetic_order": "none"}, "notes_on_the_results": {"notes": ["Aligned by the mean electrostatic potential, HSE06's valence-band top lies 0.81 eV below r²SCAN's, and its conduction-band bottom 0.51 eV above r²SCAN's, whose gap is 4.69 eV with the supercell's settings. Unless it is said below, a deep level stays put while those edges move, so its depth changes by that edge's shift.", "The level (+1/−1) takes more than one electron at once (negative U), and there the charge 0 lies 0.31 eV higher.", "At a charge of +1, it has 1 As at 2.11 Å and 2 Sc at 2.48 to 2.62 Å, where O had 1 As at 1.68 Å and 2 Sc at 2.15 to 2.31 Å, and lies 0.4 Å off the site. At a charge of −1, it has 2 Sc at 2.36 to 2.52 Å, 4 O at 2.66 to 2.87 Å and 1 As at 2.73 Å, where O had 1 As at 1.68 Å, 2 Sc at 2.15 to 2.31 Å and 4 O at 2.50 to 2.86 Å, and one As atom has moved 1.1 Å away from the defect's site.", "At a charge of −1 the defect can capture a hole from the valence-band top, which frees 3.12 eV. The atoms then move, by 3.1 amu^½ Å in mass-weighted distance, and give 1.23 eV to phonons, so the emission peaks at 1.89 eV. Of that relaxation, 0.23 eV is the correction for the cell's size, mostly for the ions' polarisation beyond it. The motion and its forces are only those within the cell. By the forces that set off that motion, the phonons' mean energy is 60 meV, and so the Huang–Rhys factor is 21. That makes the band 0.64 eV wide at half its height in the cold, and 0.71 eV at 300 K. The two states' parabolas cross 0.72 eV up, which is the classical barrier to capture without light. Any error in HSE06's gap passes into these energies. This capture is at the level (0/−1), 3.12 eV above the valence-band top and 2.89 eV below the conduction-band bottom. That isn't among the levels above, since the state at a charge of 0 misses being stable by 0.31 eV where it comes nearest. In that state, with one unpaired electron and 76% of the atoms' spin on one As and three O, it has 2 Sc at 2.42 to 2.55 Å, 1 As at 2.43 Å and 6 O at 2.64 to 2.92 Å, where O had 1 As at 1.68 Å, 2 Sc at 2.15 to 2.31 Å and 6 O at 2.50 to 2.89 Å, and one As atom has moved 0.9 Å away from the defect's site. Stiff modes rule the phonons' mean energy, so the Huang–Rhys factor is a lower bound. The hole is taken from its band's edge, though by this method it first traps itself in this crystal, by 0.54 eV, which would lower the zero-phonon line by as much. In our tests in GaN, this method's emission peaks were 0.15 to 0.9 eV too low.", "Cl₂ and O₂ are taken as no richer than at 1000 K and 1 bar, and all else is at 0 K. With the Fermi level less than 0.30 eV above the valence-band top its energy is below zero, so it would form until it had pushed the Fermi level back. The supercell's shape and volume were held, and the strain around this Cl reaches its images, so the formation energies may be too high or too low.", "Only the nearest neighbours are listed, so longer bonds may be left out. HSE06 often makes so wide a gap too narrow, by a few tenths of an eV or, in the widest, by over 2 eV, so levels may lie further from one edge or both than is given, and one just inside the true gap may be missed. The edges' error also passes into the formation energies of charged states, and of those with a shallow or localised carrier."]}, "run_times": {"this_property": ["Our DFT code, r²SCAN single point (12 atoms, 4×4×4 k-mesh): 9 s on 4 vCPUs (Intel Xeon Platinum 8488C).", "Our DFT code, HSE06 single point with band energies (12 atoms, 32 k-points, bands at 1 k-point): 15 s on 16 vCPUs (AMD EPYC).", "Our DFT code, r²SCAN single point with band energies (12 atoms, 5×5×5 k-mesh, bands at 4 k-points): 7 s on 4 vCPUs (AMD EPYC).", "Our DFT code, r²SCAN DFPT Γ-point phonons, permittivity and Born charges with their ground state (12 atoms, 4×4×4 k-mesh, further k-points of its own for the field's response): 42 s on 4 vCPUs (Intel Xeon 6975P-C).", "pydefect, finite-size charge corrections, 11 runs: 2 s each on 4 vCPUs (Intel Xeon), summing to 22 s.", "Its runs, timed or not, include those on the perfect crystal, and any on an element, but not those behind its hull of competing phases."]}}